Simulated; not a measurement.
{"material": "amorphous SiO₂/largely crystalline HfO₂ with an oxide layer of 75% Be and 25% Ca", "family": "dipole layers between amorphous silica and largely crystalline hafnia", "design": {"dopant": "Be", "codopant": "Ca", "share": 25}, "added_cations_1e14_per_cm2": {"Be": 5.44, "Ca": 1.81}, "method": "Learned potentials made this structure. NEP89 quenched the two films, and PET-MAD relaxed them, and then, with every mass set to 25 u, melted the middle of the stack at 5000 K, held it at 3200 K for 4.5 ps, cooled it to 1400 K in 9 ps and then to 100 K, and relaxed it. r²SCAN at 500 eV (PAW, Γ point, dipole correction) then relaxed it for up to 12 steps, towards 0.12 eV/Å. Atoms tagged 0 stayed where the potentials put them, and those tagged 2 moved as one body. The undoped stacks' and crystalline oxides' values were calculated beforehand in the DFT code, with the same PAW files. A threshold shift is the vacuum step of a blank, which is the same stack with a layer of HfO₂, less this stack's.", "check_against_measurements": "This method missed its check: for six elements, differences between mean shifts were 0.32 V off, where 0.25 was allowed and predicting no change gives 0.44. That supports a large change's direction, and not its size. The other quantities are unchecked. No measured shift was compared for Be. No measured shift was compared for Ca.", "limits": "There is no silicon channel, gate metal or fixed charge, and the layer was put at the interface by hand. The potentials have no explicit long-range electrostatics. PET-MAD's energies favour large dipoles more than r²SCAN's do, so it probably exaggerates differences between layers. The slab's free faces can set its gap. The melt's height is fixed by an assumed volume for each oxide, which the added thickness mostly repeats.", "note": "This is one small glass. Its step scatters from glass to glass by 0.6 to 1.2 V, depending on the layer, so only the mean of many is a prediction. A state's shares are as the DFT code divides it among the atoms, and another division would give other shares.", "zero_of_the_shifts": "The blank only adds HfO₂ to HfO₂, which should shift nothing, yet its vacuum step lies 0.26 ± 0.05 V from that of the stack with no layer, for an unknown cause. So the zero of these shifts is unsure by about that much, and those from the blank were mostly more negative than the measured ones. This layer's mean shift is negative from the blank and positive from the stack with no layer, so the calculation doesn't show which way it moves a threshold.", "threshold_shift_of_all_cells_V": {"mean": -0.222, "standard_error": 0.069, "cells": 128, "mean_from_the_stack_with_no_layer": 0.042}, "r2SCAN": {"vacuum_step_hafnia_less_silica_eV": -0.743, "slab_gap_eV": 4.363, "highest_filled_state_shares": {"Si": 0.03, "O": 0.94, "Hf": 0.02, "Be": 0.02, "Ca": 0.0}, "lowest_empty_state_shares": {"Si": 0.0, "O": 0.4, "Hf": 0.6, "Be": 0.0, "Ca": 0.0}, "threshold_shift_V": -1.174, "largest_force_left_eV_per_angstrom": 0.09, "dopants": {"Be": {"effective_coordination_number": 2.9, "oxygen_bond_angstrom": 1.54, "share_of_its_oxygens_on_Si": 0.61, "share_of_its_oxygens_on_Hf": 0.44}, "Ca": {"effective_coordination_number": 5.52, "oxygen_bond_angstrom": 2.36, "share_of_its_oxygens_on_Si": 0.75, "share_of_its_oxygens_on_Hf": 0.33}}, "Si_O_Si_bridges": 41, "oxygens_on_one_Si": 14, "O_O_bonds": 0}, "structure_from_the_learned_potentials": {"cell_angstrom": [10.5, 10.5, 28.0], "elements": "Si Si O O Si O Si O O O O O Si O O O Si O O O O Si O O Si O O O O O Si O O O O O O Si O O Si O O O Si O O O O O O Si O Si O O O Si O Si Si O Si Si Si Si Si O Si O Si O O O O Hf O Hf O O Hf O O Hf Hf Hf O Hf Hf O Hf O O O O O O O O Hf Hf O O O Hf Hf O Hf O O O O O Hf O O Hf Hf O O O Hf O O O O O Hf O O O Hf Hf O O O O Hf Hf Hf O O O O Be O O O Be O O Be Ca O Be Be O Be Ca O", "tags": "1110110010101001010011110011100110001110111001110010000001111010000001102221222211111211211112222121222122122211211222111121112111222122112121211111111111111111", "positions_angstrom": [[9.27, 6.887, 11.631], [1.066, 4.816, 11.404], [9.371, 7.63, 10.173], [8.092, 8.083, 7.874], [0.232, 3.045, 9.191], [8.94, 7.933, 12.783], [3.524, 4.917, 7.899], [3.116, 3.634, 6.955], [1.343, 9.306, 12.847], [4.098, 6.416, 5.407], [5.11, 2.198, 9.236], [0.769, 2.7, 5.978], [0.814, 10.029, 14.204], [2.774, 8.664, 6.377], [2.64, 6.227, 7.54], [7.444, 1.371, 9.938], [5.498, 5.743, 6.039], [0.803, 4.476, 9.817], [1.29, 6.825, 5.451], [4.812, 10.078, 5.971], [1.748, 9.527, 10.317], [4.849, 3.559, 10.042], [0.256, 6.203, 11.824], [3.698, 0.589, 11.022], [6.309, 0.128, 6.165], [5.06, 5.32, 7.546], [5.455, 7.916, 12.546], [4.293, 3.204, 11.568], [3.657, 4.463, 9.437], [6.863, 2.955, 7.609], [2.055, 2.389, 6.934], [4.023, 8.471, 10.456], [3.394, 7.651, 14.139], [10.346, 6.828, 7.792], [1.585, 2.335, 8.492], [8.13, 5.674, 8.887], [8.334, 10.438, 11.983], [7.065, 0.394, 11.193], [5.977, 1.196, 12.133], [6.619, 6.899, 5.983], [10.2, 2.276, 12.007], [9.833, 2.504, 10.408], [6.173, 6.943, 10.186], [3.594, 10.123, 8.406], [2.75, 7.057, 6.146], [8.13, 5.727, 11.5], [6.245, 4.327, 10.247], [6.328, 9.567, 10.591], [6.418, 1.572, 5.406], [9.166, 7.465, 5.552], [9.027, 2.359, 13.122], [3.431, 10.082, 6.8], [10.021, 4.987, 6.041], [7.791, 7.989, 6.266], [2.642, 0.963, 6.436], [6.151, 4.342, 5.432], [6.517, 0.387, 7.75], [4.872, 6.999, 13.812], [3.734, 1.724, 13.558], [3.266, 9.884, 9.978], [4.4, 1.572, 12.134], [9.66, 3.036, 7.961], [7.148, 5.646, 10.199], [9.029, 7.041, 8.713], [10.364, 6.546, 6.182], [6.956, 3.012, 5.975], [6.589, 1.735, 8.636], [8.534, 3.008, 5.579], [9.867, 3.431, 6.386], [0.672, 3.576, 12.331], [5.564, 8.214, 10.969], [7.341, 9.453, 5.713], [6.144, 7.224, 22.588], [8.536, 8.973, 20.58], [3.336, 0.223, 22.535], [5.697, 3.795, 16.981], [5.815, 1.974, 20.777], [9.953, 0.22, 21.066], [6.143, 0.224, 22.588], [3.287, 8.975, 20.578], [2.55, 2.211, 15.176], [7.186, 3.534, 18.382], [1.979, 0.163, 18.893], [3.16, 1.848, 18.399], [0.393, 4.1, 17.112], [7.288, 8.973, 22.165], [9.696, 7.196, 18.916], [8.522, 2.03, 18.468], [4.702, 7.224, 21.061], [9.474, 2.244, 16.628], [3.299, 9.093, 18.522], [2.566, 5.279, 11.77], [1.536, 9.264, 15.48], [5.815, 5.473, 20.776], [3.286, 1.975, 20.579], [0.894, 0.22, 22.591], [3.286, 5.477, 20.579], [7.303, 0.274, 15.26], [8.584, 3.725, 22.54], [8.246, 5.49, 18.379], [2.039, 5.471, 22.166], [6.143, 3.725, 22.59], [0.564, 8.972, 20.778], [9.422, 9.072, 16.91], [7.289, 5.473, 22.166], [2.039, 1.971, 22.166], [9.434, 5.386, 16.813], [7.288, 1.973, 22.166], [0.894, 3.722, 22.594], [3.335, 3.724, 22.534], [1.971, 3.539, 18.4], [4.262, 7.203, 18.885], [8.536, 1.975, 20.582], [5.575, 7.167, 17.1], [4.697, 5.491, 13.254], [3.336, 7.224, 22.537], [9.952, 7.221, 21.066], [4.703, 3.725, 21.062], [4.487, 0.222, 18.872], [9.735, 3.753, 18.92], [1.5, 3.813, 15.48], [3.13, 5.245, 18.482], [0.564, 5.472, 20.779], [4.133, 2.408, 16.593], [1.356, 5.886, 17.752], [7.115, 7.236, 18.664], [0.563, 1.972, 20.781], [8.297, 1.927, 14.938], [4.497, 3.659, 18.903], [1.4, 8.44, 18.032], [0.896, 7.221, 22.591], [2.041, 8.97, 22.165], [9.952, 3.721, 21.067], [1.123, 1.084, 14.408], [8.585, 7.224, 22.541], [8.585, 0.222, 22.539], [3.873, 8.512, 16.648], [8.193, 8.978, 18.446], [4.703, 0.225, 21.063], [0.62, 10.192, 17.422], [5.814, 8.974, 20.775], [9.74, 0.249, 18.905], [8.536, 5.476, 20.581], [6.77, 5.538, 16.932], [1.185, 10.194, 11.575], [4.288, 5.398, 16.874], [1.844, 1.288, 16.834], [0.548, 0.958, 11.883], [2.926, 8.435, 15.415], [9.692, 9.903, 14.185], [6.838, 3.051, 15.514], [0.538, 7.152, 18.108], [2.355, 7.575, 12.01], [7.316, 0.492, 18.004], [9.119, 9.491, 12.796], [6.813, 10.424, 16.653], [5.907, 7.223, 15.02], [3.836, 4.672, 12.366], [8.046, 8.498, 15.062], [6.683, 8.908, 16.938]]}, "structure_after_r2SCAN": {"cell_angstrom": [10.5, 10.5, 28.0], "elements": "Si Si O O Si O Si O O O O O Si O O O Si O O O O Si O O Si O O O O O Si O O O O O O Si O O Si O O O Si O O O O O O Si O Si O O O Si O Si Si O Si Si Si Si Si O Si O Si O O O O Hf O Hf O O Hf O O Hf Hf Hf O Hf Hf O Hf O O O O O O O O Hf Hf O O O Hf Hf O Hf O O O O O Hf O O Hf Hf O O O Hf O O O O O Hf O O O Hf Hf O O O O Hf Hf Hf O O O O Be O O O Be O O Be Ca O Be Be O Be Ca O", "tags": "1110110010101001010011110011100110001110111001110010000001111010000001102221222211111211211112222121222122122211211222111121112111222122112121211111111111111111", "positions_angstrom": [[9.278, 6.773, 11.631], [1.025, 4.665, 11.449], [9.4, 7.566, 10.195], [8.092, 8.083, 7.874], [0.216, 2.984, 9.2], [8.922, 7.803, 12.792], [3.524, 4.917, 7.899], [3.116, 3.634, 6.955], [1.072, 8.923, 12.668], [4.098, 6.416, 5.407], [5.092, 2.146, 9.193], [0.769, 2.7, 5.978], [0.87, 9.648, 14.11], [2.774, 8.664, 6.377], [2.64, 6.227, 7.54], [7.479, 1.337, 9.905], [5.498, 5.743, 6.039], [0.75, 4.406, 9.85], [1.29, 6.825, 5.451], [4.812, 10.078, 5.971], [1.816, 9.336, 10.26], [4.849, 3.507, 10.001], [0.227, 6.053, 11.864], [3.735, 0.495, 11.013], [6.309, 0.128, 6.165], [5.06, 5.32, 7.546], [5.679, 7.868, 12.532], [4.307, 3.089, 11.504], [3.664, 4.448, 9.432], [6.863, 2.955, 7.609], [2.055, 2.389, 6.934], [4.11, 8.417, 10.468], [3.521, 7.453, 13.944], [10.346, 6.828, 7.792], [1.585, 2.335, 8.492], [8.13, 5.674, 8.887], [8.404, 10.307, 11.936], [7.151, 0.304, 11.129], [6.058, 1.092, 12.059], [6.619, 6.899, 5.983], [10.258, 2.06, 11.983], [9.848, 2.361, 10.398], [6.166, 6.862, 10.141], [3.594, 10.123, 8.406], [2.75, 7.057, 6.146], [8.116, 5.639, 11.484], [6.262, 4.242, 10.184], [6.428, 9.485, 10.498], [6.418, 1.572, 5.406], [9.166, 7.465, 5.552], [9.15, 2.039, 13.156], [3.431, 10.082, 6.8], [10.021, 4.987, 6.041], [7.791, 7.989, 6.266], [2.642, 0.963, 6.436], [6.151, 4.342, 5.432], [6.517, 0.387, 7.75], [5.011, 6.812, 13.642], [3.933, 1.648, 13.538], [3.313, 9.801, 9.971], [4.49, 1.477, 12.081], [9.66, 3.036, 7.961], [7.144, 5.576, 10.181], [9.029, 7.041, 8.713], [10.364, 6.546, 6.182], [6.956, 3.012, 5.975], [6.589, 1.735, 8.636], [8.534, 3.008, 5.579], [9.867, 3.431, 6.386], [0.664, 3.394, 12.336], [5.658, 8.158, 10.946], [7.341, 9.453, 5.713], [6.278, 6.528, 22.506], [8.67, 8.277, 20.498], [3.47, -0.473, 22.453], [5.839, 3.142, 16.93], [5.949, 1.278, 20.695], [10.087, -0.476, 20.984], [6.278, -0.472, 22.506], [3.421, 8.278, 20.496], [2.728, 1.747, 15.168], [7.326, 2.891, 18.318], [2.086, -0.501, 18.763], [3.263, 1.182, 18.33], [0.543, 3.429, 17.088], [7.422, 8.277, 22.083], [9.82, 6.529, 18.823], [8.632, 1.356, 18.398], [4.836, 6.528, 20.979], [9.579, 1.516, 16.556], [3.378, 8.416, 18.436], [2.529, 5.108, 11.794], [1.559, 8.772, 15.327], [5.949, 4.777, 20.694], [3.42, 1.279, 20.497], [1.028, -0.476, 22.509], [3.42, 4.781, 20.497], [7.31, -0.345, 15.228], [8.718, 3.028, 22.458], [8.367, 4.828, 18.299], [2.174, 4.775, 22.084], [6.278, 3.029, 22.508], [0.699, 8.276, 20.696], [9.5, 8.434, 16.802], [7.423, 4.777, 22.084], [2.173, 1.275, 22.084], [9.574, 4.688, 16.766], [7.423, 1.276, 22.084], [1.028, 3.026, 22.512], [3.469, 3.027, 22.452], [2.116, 2.894, 18.385], [4.383, 6.529, 18.776], [8.67, 1.278, 20.5], [5.685, 6.513, 16.998], [4.839, 5.393, 12.906], [3.47, 6.528, 22.455], [10.086, 6.525, 20.984], [4.837, 3.028, 20.98], [4.582, -0.471, 18.788], [9.875, 3.041, 18.851], [1.668, 3.321, 15.452], [3.274, 4.591, 18.408], [0.698, 4.775, 20.697], [4.276, 1.726, 16.567], [1.486, 5.228, 17.739], [7.231, 6.56, 18.577], [0.698, 1.276, 20.699], [8.422, 1.261, 14.87], [4.639, 2.997, 18.829], [1.471, 7.81, 17.881], [1.03, 6.525, 22.509], [2.175, 8.274, 22.083], [10.086, 3.025, 20.985], [1.496, 0.597, 14.182], [8.719, 6.528, 22.459], [8.719, -0.474, 22.457], [3.922, 7.898, 16.543], [8.305, 8.306, 18.367], [4.838, -0.471, 20.981], [0.695, 9.594, 17.318], [5.948, 8.278, 20.693], [9.853, -0.428, 18.828], [8.67, 4.779, 20.499], [6.893, 4.899, 16.819], [1.104, 9.938, 11.464], [4.409, 4.725, 16.773], [1.847, 0.782, 16.766], [0.654, 0.786, 11.754], [3.0, 8.004, 15.304], [9.73, 9.8, 14.218], [6.968, 2.383, 15.492], [0.652, 6.503, 17.999], [2.411, 7.389, 11.867], [7.405, -0.162, 17.98], [9.134, 9.351, 12.81], [6.852, 9.798, 16.636], [5.985, 6.765, 14.914], [3.832, 4.507, 12.291], [8.089, 8.003, 14.99], [6.759, 8.275, 16.912]]}, "run_times": ["melt and quench of 2 cells with the learned potential PET-MAD, 64 runs (160 atoms): 3,147 to 11,234 s each on 4 vCPUs (AMD EPYC, Intel Xeon).", "r²SCAN relaxation, 128 runs (160 atoms): 100 to 1,109 s each on 16 vCPUs (AMD EPYC, Intel Xeon).", "HSE06 single point, 4 runs (160 atoms): 388 to 697 s each on 16 vCPUs (AMD EPYC, Intel Xeon)."]}